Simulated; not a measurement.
{"formula": "BaSe2O5", "space_group": "C2/c", "property": "orbital make-up of the electronic states", "method": {"name": "r²SCAN+rVV10, with Löwdin's projections of the states", "program": "our DFT code", "known_error": "In our tests on 61 crystals, our DFT code and VASP agreed within 0.05 eV on a centre and 1 point on a share nine times in ten, but another choice of orbitals often changes a share by 10 to 60% of itself, and typically moves a centre by 0.1 eV, or by 0.3 for an early metal's d and 0.7 for a metal's p."}, "notes": ["Our DFT code projects the states on free atoms' orbitals, made orthogonal by Löwdin's method, and our own script averages over energy, so counts and shares are approximate.", "A shell's centre is the mean energy of the middle 80% of its filled states, over all its element's atoms, and its marks are the means around their 10% and 90% points. Its count includes its share of the bonds, so a formally empty shell has one too.", "What a shell has below the lowest energy that is counted, as in the 2s bands of N, O and F, is left out, so its count can be short.", "Energies are from the valence-band top, and states are counted down to −12 eV, or −17 for Ba 5p. A shell may have gaps between its marks, so its centre is a mean and needn't be a level. Weight in a distant band can pull a mark far out, and the centre too.", "The shares of the highest filled and the lowest empty state are means over any states that are degenerate with them. Those within 0.3 eV can differ, since a flatter band nearby can outweigh that state.", "The rest of the states lies in shells that aren't named, such as most elements' outer s, or in no orbital, as between the atoms. Most metals' empty p shells aren't projected on, so their neighbours' counts and shares take in part of that weight.", "The empty d shell of Ba is projected on for the shares, and not for the counts.", "The d shell of Ba is wide enough to take in part of the neighbours' states, so its weight in the filled states can be too high.", "These states are calculated without spin–orbit coupling, which would split Ba 5p and Se 4p.", "The remaining notes are on the crystal's structure and ground state.", "The gap in r²SCAN+rVV10 is typically 20 to 30% too narrow, by our tests."], "caution": "The crystal's structure or ground state is in some doubt; see the notes after the results.", "values": {"filled_shells": {"Ba 5p": {"electrons_per_atom": 6.0, "centre_eV": -10.59, "lower_mark_eV": -10.9, "upper_mark_eV": -9.4}, "Se 4p": {"electrons_per_atom": 2.1, "centre_eV": -4.79, "lower_mark_eV": -7.5, "upper_mark_eV": -1.5}, "O 2p": {"electrons_per_atom": 4.9, "centre_eV": -2.56, "lower_mark_eV": -6.3, "upper_mark_eV": -0.8}}, "shares_within_0.3_eV_of_the_valence_band_top_percent": {"O 2p": 70, "Se 4p": 14, "Ba 5d": 1, "the rest": 15}, "shares_within_0.3_eV_of_the_conduction_band_bottom_percent": {"Se 4p": 59, "O 2p": 23, "Ba 5d": 4, "the rest": 14}, "shares_of_the_highest_filled_state_percent": {"O 2p": 68, "Se 4p": 14, "Ba 5d": 1, "the rest": 17}, "shares_of_the_lowest_empty_state_percent": {"Se 4p": 59, "O 2p": 21, "Ba 5d": 4, "the rest": 16}}, "structure": {"cell": {"a": 15.068, "b": 4.818, "c": 9.208, "beta": 129.17}, "sites": [["Ba", "4a", 0, 0, 0], ["Se", "8f", 0.1468, 0.4893, 0.3687], ["O", "4e", 0, 0.635, 0.25], ["O", "8f", 0.1279, 0.1516, 0.386], ["O", "8f", 0.1386, 0.5026, 0.1802]], "relaxed_in": "r²SCAN+rVV10", "starting_structure": "a calculated one from the Open Quantum Materials Database"}, "ground_state": {"method": "r²SCAN+rVV10", "program": "our DFT code", "energy_above_hull_meV_per_atom": 50, "magnetic_order": "none"}, "notes_on_the_results": {"notes": ["The highest energy at which Ba 5p holds most of the states is −10.37 eV, and the next band begins 0.05 eV above that.", "The remaining notes are on the crystal's structure and ground state.", "The crystal lies 50 meV per atom above another structure of this formula, one from the Materials Project in space group P2_1/c."]}, "run_times": {"this_property": ["Our DFT code, r²SCAN+rVV10 single point with density of states, 2 runs (16 atoms, 6×6×6 k-mesh, 13×13×13 k-mesh for the density of states): 52 s to 2.9 min each on 16 vCPUs.", "Of these, the runs added for the analysis of the shells (methods run: r²SCAN+rVV10) used 14 vCPU-minutes.", "Of these, the runs added for the analysis of the band edges (methods run: r²SCAN+rVV10) used 46 vCPU-minutes.", "A calculation may also rest on runs that weren't added for it."]}}